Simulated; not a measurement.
{"property": "core-level binding energies and their shifts (XPS)", "surface": "amorphous SiO₂ with 4.1 OH per nm²", "species": "Ru(EtCp)(dmpd) ((2,4-dimethylpentadienyl)(ethylcyclopentadienyl)ruthenium), adsorbed whole. Its Ru is near enough to the surface's H for a long or partial bond.", "structure_from": "r²SCAN+rVV10 in our DFT code relaxed it, after a search with a learned potential. It's the lowest structure found in which the adsorbate stays whole, and its reactions, which may lead lower, weren't searched for. In that functional it lies at -1.25 eV from the clean slab and the free adsorbate.", "series": ["Core levels after adsorption of compounds of Ru on amorphous SiO₂ with 4.1 OH per nm², changing the ligands", "Core levels after adsorption of Ru(EtCp)(dmpd) on hydroxylated amorphous oxides, changing the oxide", "Core levels after adsorption of Ru(EtCp)(dmpd) on the metals, nitrides and oxides that meet in selective deposition, changing the surface", "Core levels after adsorption of Ru(EtCp)(dmpd) on amorphous SiO₂, changing how the surface is ended"], "slab": "The slab was cut from a glass that the learned potential PET-MAD-S 1.6 quenched from the melt, and that r²SCAN+rVV10 relaxed to zero stress. Its lower part is held, and the cut bonds there are capped with H or OH. That potential chose which silanols to condense, and annealed the top, and r²SCAN+rVV10 then chose among several forms. Here its cell has 60 O, 29 Si, 32 H, Ru and 14 C in all, on 1.45 nm², which makes 0.69 of the added species per nm². This is one patch of 1.5 nm² of one glass, whose sites differ from each other and from other patches'. It has strained small rings, and hollows about 5 Å deep. The clean face is metastable, as a rearranged form of a slab of 101 atoms lies about 1.6 eV lower in r²SCAN+rVV10.", "definition": "A binding energy is the energy that takes one electron out of that atom's core shell, with the other electrons relaxed and the nuclei held, as in the main line of an X-ray photoelectron spectrum (XPS). It counts from the clean face's vacuum level, with the substrate's own lines held where they are on the clean face, as spectra are aligned in practice. A measured spectrum counts from the sample's Fermi level, and so lies several eV lower, so it's the distances between the lines here, the substrate's included, that compare with one. A shift is this line less the other, so that a positive one is a higher binding energy. Its initial-state part is the change in the depth of the shell's Kohn–Sham level without a hole, and its final-state part is the rest, which is negative where the hole is better screened. Satellites, multiplets and vibrations are left out.", "method": "Plane-wave PAW DFT in VASP 6.6.1, in r²SCAN, HSE06 and PBEsol, all on that one structure, with a cutoff of 450 eV, real-space projectors, Gaussian smearing of 0.05 eV, the Γ point, and the Coulomb kernel cut off across the vacuum. The PAW files are O, Si_GW, H, Ru and C. Each energy is the difference of two self-consistent total energies, with and without the hole (ΔSCF). The hole is spherical and has no spin, and the rest of the core is frozen. The runs have no spin. The electron leaves the slab. Our own classical correction turns the thin slab, with a hole in every cell, into a thick solid with one hole. It treats the hole as a charge in a layered dielectric (after Komsa and Pasquarello, Phys. Rev. Lett. 110, 095505, 2013), whose permittivity is the slab's own answer to a field in r²SCAN. With a hole the bands' fillings are held, with few or no empty bands, so VASP's warnings of too few bands and of their order are expected. The energy is minimised until a step gains under 3 meV, or for at most 16 steps (twice, if those still gain over 30), in PBEsol from the ground state's orbitals, and then in each other functional from the last one's. That aims at the state which grows out of the ground state, though where the hole pulls an empty level down, electrons can drift into it. Charges are Bader's, from critic2, and count the hole's own. They're only a rough guide to a shift, since a hole makes its atom's basin swell, and the border between two atoms of one element moves easily. So a species' gain of Bader electrons overstates what the hole draws from the slab, most of all where its atom is bonded to the surface. A bond here is a distance within about 0.4 Å of the sum of two covalent radii.", "scale": "The calculation gives only differences, so each functional is made to match one measured line of each element, which no shift depends on: Ru 3d5/2 at 280 eV from the Fermi level in ruthenium (as given by the X-Ray Data Booklet), with HSE06 made to match r²SCAN on RuCp2 gas instead; C 1s at 290.84 eV in CH4 gas (as given by Wang and Chong, 2025); O 1s at 539.9 eV in H2O gas (as given by Ozaki et al., 2016); Si 2p3/2 at 107.1 eV in SiH4 gas (our estimate from the 107.3 eV that Ozaki et al., 2016 give for Si 2p, which we take for the doublet's centre). ", "known_errors": "Our lab check was on OH, water and small molecules on oxides, half of them on TiO₂. r²SCAN missed 14 measured shifts between two lines of one element in one sample by 0.30 eV on average, or 11% of their mean size (HSE06 by 0.31 eV and PBEsol by 0.29 eV), and by 1.1 at most, and had the right sign in 14 of the 14 of 0.2 eV or more. It missed 4 distances between lines of unlike elements by 0.34 eV on average, or 0.16% (HSE06 by 0.26 eV and PBEsol by 0.53 eV), and by 0.5 at most. That met our own marks. It had no case like this one, with such a species on this sort of substrate, so these values' errors may be larger. A transition metal's own line in a compound is less sure: r²SCAN missed 6 measured shifts of Ti, Cr, Fe and Co between gases by 0.45 eV on average, or 18% (HSE06 by 0.30 eV). The scale of Ru is set in a metallic crystal, and carries over to other materials less well. On such scales r²SCAN's binding energies of gases were off from measurements by -0.1 to +0.1 eV for Sn, -1.2 to -0.3 eV for Ti, -1.1 to -0.3 eV for Cr, +0.3 to +0.4 eV for Fe and +0.2 to +0.9 eV for Co (at most 0.3%), and no other element was tested. A distance between such a line and another element's has that error too, and shifts between like compounds should be surer. On the molecules by which we chose the PAW files, r²SCAN's shifts differed on average from those of all-electron PySCF, whose whole core relaxes, by 0.34 eV for Ru (5%; 3 molecules; 0.07 eV in the final-state part alone), 0.05 eV for C (1%; 10 molecules; 0.03 eV in the final-state part alone), 0.03 eV for O (2%; 8 molecules; 0.05 eV in the final-state part alone) and 0.18 eV for Si (7%; 6 molecules; 0.11 eV in the final-state part alone). In tests on a few insulators and semiconductors, a line moved by 0.03 eV on average and 0.16 at most with the holes twice as far apart, at the same coverage (21 holes, in PBEsol); by 0.03 eV on average and 0.10 at most with a thicker slab (9 holes, in PBEsol); by 0.01 eV on average and 0.08 at most with a finer k-mesh (15 holes, in PBEsol); by 0.03 eV on average and 0.13 at most with a cutoff of 600 eV and exact projectors (9 holes, in r²SCAN). Between our thin slabs of one compound, the distance of the substrate's own lines from each other varies by up to about 0.4 eV (0.7 in SrTiO₃). No shift of a surface species from a free molecule was checked against measurements, and such a one also has the error of the face's vacuum level. The lines are for this coverage, and include the field of the species in the other cells. In three PBEsol tests outside metals, a quarter of the coverage moved a line by 0.14 to 0.37 eV, or 14 to 27% of the species' change to the vacuum level. A line also depends on its structure: bonds 0.02 Å shorter moved one molecule's Hf 4f by 0.22 eV.", "substrate": {"about": "Its own lines are of a hole on one atom near the clean slab's middle, which is only 5 Å under its outermost atoms, moved by their initial-state shifts to the mean of that element's atoms there.", "binding_energy_eV": {"Si 2p3/2": {"r²SCAN": 108.86, "HSE06": 108.91, "PBEsol": 108.59}, "O 1s": {"r²SCAN": 538.2, "HSE06": 538.17, "PBEsol": 538.16}}, "standard_deviation_of_those_atoms'_levels_in_r²SCAN_eV": {"Si": 0.18, "O": 0.16}, "electronic_permittivity_in_the_slab's_middle_in_r²SCAN": 2.3, "change_of_the_vacuum_level_from_the_clean_face's_in_r²SCAN_eV": -0.43}, "lines": [{"line": "Ru 3d5/2", "atom": "Ru1", "which_is": "Ru in Ru(EtCp)(dmpd) (which has no bond to the surface), bonded to 10 C", "atoms_like_it_with_itself": 1, "bond_lengths_ang": {"C": "2.17 to 2.24"}, "height_over_the_clean_face's_outermost_heavy_atom_ang": 1.4, "binding_energy_eV": {"r²SCAN": 285.87, "HSE06": 285.88, "PBEsol": 285.75}, "shifts": [{"from": "free Ru(EtCp)(dmpd)'s Ru bonded to 10 C", "eV": {"r²SCAN": 0.26, "HSE06": 0.26, "PBEsol": 0.21}, "initial-state_part_in_r²SCAN_eV": 0.87, "final-state_part_in_r²SCAN_eV": -0.61}], "in_r²SCAN": {"bader_charge_without_and_with_the_hole_e": [0.59, 0.32], "species'_gain_of_bader_electrons_with_the_hole": 0.08, "correction_for_the_hole's_images_already_included_eV": 2.51}}, {"line": "C 1s", "atom": "C2", "which_is": "C in Ru(EtCp)(dmpd) (which has no bond to the surface), bonded to H, 2 C and Ru", "atoms_like_it_with_itself": 5, "bond_lengths_ang": {"H": [1.08], "C": [1.42, 1.43], "Ru": [2.21]}, "height_over_the_clean_face's_outermost_heavy_atom_ang": -0.5, "binding_energy_eV": {"r²SCAN": 289.9, "HSE06": 289.97, "PBEsol": 289.97}, "shifts": [{"from": "free Ru(EtCp)(dmpd)'s C bonded to H, 2 C and Ru (the one at 289.78 eV in r²SCAN, 1.43, 1.43 and 2.22 Å from its heavy neighbours)", "eV": {"r²SCAN": 0.12, "HSE06": 0.1, "PBEsol": 0.05}, "initial-state_part_in_r²SCAN_eV": 0.75, "final-state_part_in_r²SCAN_eV": -0.63}], "in_r²SCAN": {"bader_charge_without_and_with_the_hole_e": [-0.05, -1.25], "species'_gain_of_bader_electrons_with_the_hole": 0.06, "range_of_the_like_atoms'_initial-state_shifts_from_this_one_eV": [-0.05, 0.14], "correction_for_the_hole's_images_already_included_eV": 2.45}}, {"line": "C 1s", "atom": "C3", "which_is": "C in Ru(EtCp)(dmpd) (which has no bond to the surface), bonded to 3 C and Ru", "atoms_like_it_with_itself": 3, "bond_lengths_ang": {"C": [1.43, 1.43, 1.5], "Ru": [2.17]}, "height_over_the_clean_face's_outermost_heavy_atom_ang": 3.2, "binding_energy_eV": {"r²SCAN": 290.39, "HSE06": 290.51, "PBEsol": 290.49}, "shifts": [{"from": "free Ru(EtCp)(dmpd)'s C bonded to 3 C and Ru (the mean of 3 such atoms, at 290.18 eV in r²SCAN, which lie from 290.13 to 290.21)", "eV": {"r²SCAN": 0.21, "HSE06": 0.23, "PBEsol": 0.16}, "initial-state_part_in_r²SCAN_eV": 0.78, "final-state_part_in_r²SCAN_eV": -0.57}], "in_r²SCAN": {"bader_charge_without_and_with_the_hole_e": [-0.09, -1.19], "species'_gain_of_bader_electrons_with_the_hole": 0.06, "range_of_the_like_atoms'_initial-state_shifts_from_this_one_eV": [-0.3, 0.01], "correction_for_the_hole's_images_already_included_eV": 2.56}}, {"line": "C 1s", "atom": "C4", "which_is": "C in Ru(EtCp)(dmpd) (which has no bond to the surface), bonded to 2 H, C and Ru", "atoms_like_it_with_itself": 2, "bond_lengths_ang": {"H": [1.08, 1.09], "C": [1.43], "Ru": [2.18]}, "height_over_the_clean_face's_outermost_heavy_atom_ang": 2.2, "binding_energy_eV": {"r²SCAN": 289.23, "HSE06": 289.28, "PBEsol": 289.33}, "shifts": [{"from": "free Ru(EtCp)(dmpd)'s C bonded to 2 H, C and Ru", "eV": {"r²SCAN": 0.2, "HSE06": 0.21, "PBEsol": 0.16}, "initial-state_part_in_r²SCAN_eV": 0.78, "final-state_part_in_r²SCAN_eV": -0.58}], "in_r²SCAN": {"bader_charge_without_and_with_the_hole_e": [-0.09, -1.19], "species'_gain_of_bader_electrons_with_the_hole": 0.06, "range_of_the_like_atoms'_initial-state_shifts_from_this_one_eV": [0.0, 0.1], "correction_for_the_hole's_images_already_included_eV": 2.53}}, {"line": "C 1s", "atom": "C5", "which_is": "C in Ru(EtCp)(dmpd) (which has no bond to the surface), bonded to 3 H and C", "atoms_like_it_with_itself": 1, "bond_lengths_ang": {"H": [1.09, 1.09, 1.09], "C": [1.52]}, "height_over_the_clean_face's_outermost_heavy_atom_ang": 0.3, "binding_energy_eV": {"r²SCAN": 289.83, "HSE06": 289.84, "PBEsol": 289.81}, "shifts": [{"from": "free Ru(EtCp)(dmpd)'s C bonded to 3 H and C (the one at 290.23 eV in r²SCAN, 1.52 Å from its heavy neighbour)", "eV": {"r²SCAN": -0.4, "HSE06": -0.39, "PBEsol": -0.44}, "initial-state_part_in_r²SCAN_eV": 0.29, "final-state_part_in_r²SCAN_eV": -0.69}], "in_r²SCAN": {"bader_charge_without_and_with_the_hole_e": [-0.01, -1.1], "species'_gain_of_bader_electrons_with_the_hole": 0.04, "correction_for_the_hole's_images_already_included_eV": 2.43}}, {"line": "C 1s", "atom": "C6", "which_is": "C in Ru(EtCp)(dmpd) (which has no bond to the surface), bonded to 3 H and C", "atoms_like_it_with_itself": 2, "bond_lengths_ang": {"H": [1.09, 1.09, 1.09], "C": [1.5]}, "height_over_the_clean_face's_outermost_heavy_atom_ang": 3.2, "binding_energy_eV": {"r²SCAN": 290.35, "HSE06": 290.39, "PBEsol": 290.31}, "shifts": [{"from": "free Ru(EtCp)(dmpd)'s C bonded to 3 H and C (the mean of 2 such atoms, at 290.27 eV in r²SCAN)", "eV": {"r²SCAN": 0.08, "HSE06": 0.09, "PBEsol": 0.04}, "initial-state_part_in_r²SCAN_eV": 0.56, "final-state_part_in_r²SCAN_eV": -0.48}], "in_r²SCAN": {"bader_charge_without_and_with_the_hole_e": [0.02, -1.11], "species'_gain_of_bader_electrons_with_the_hole": 0.05, "correction_for_the_hole's_images_already_included_eV": 2.62}}, {"line": "C 1s", "atom": "C7", "which_is": "C in Ru(EtCp)(dmpd) (which has no bond to the surface), bonded to 2 H and 2 C", "atoms_like_it_with_itself": 1, "bond_lengths_ang": {"H": [1.09, 1.1], "C": [1.5, 1.52]}, "height_over_the_clean_face's_outermost_heavy_atom_ang": 0.7, "binding_energy_eV": {"r²SCAN": 290.17, "HSE06": 290.19, "PBEsol": 290.17}, "shifts": [{"from": "free Ru(EtCp)(dmpd)'s C bonded to 2 H and 2 C", "eV": {"r²SCAN": -0.34, "HSE06": -0.33, "PBEsol": -0.38}, "initial-state_part_in_r²SCAN_eV": 0.29, "final-state_part_in_r²SCAN_eV": -0.63}], "in_r²SCAN": {"bader_charge_without_and_with_the_hole_e": [0.07, -1.08], "species'_gain_of_bader_electrons_with_the_hole": 0.05, "correction_for_the_hole's_images_already_included_eV": 2.46}}], "agreement_of_the_functionals": {"shifts_whose_sign_they_agree_on": 5, "shifts_whose_sign_they_disagree_on": 0, "other_shifts_within_0.1_eV_of_zero_in_one_or_more": 2, "their_mean_span": "0.05 eV, or 24% of the shifts' mean size"}, "structure": {"about": "In Å, with z along the outward normal. The atoms with lines are numbered, and the rest of the species and the slab's nearest atoms follow.", "cell_ang": [[12.048, 0.0, 0.0], [-0.184, 12.041, 0.0], [0.0, 0.0, 25.0]], "atoms": ["Ru1 0.00 0.00 0.00", "C2 0.88 0.61 -1.93", "C3 0.13 1.19 1.80", "C4 -0.67 1.89 0.85", "C5 2.71 2.79 -1.04", "C6 -1.05 -2.49 1.83", "C7 3.04 1.34 -0.69", "C 1.87 -1.00 -0.64", "C 1.96 0.37 -1.03", "C 0.15 -0.60 -2.12", "C 0.77 -1.61 -1.31", "H 2.56 -1.51 0.02", "H 3.30 1.25 0.37", "H 3.94 1.04 -1.23", "H 1.77 3.11 -0.58", "H 2.62 2.92 -2.12", "H 3.50 3.46 -0.71", "H 0.68 1.56 -2.40", "H -0.70 -0.73 -2.78", "H 0.46 -2.64 -1.25", "C -2.06 -0.50 0.61", "C -1.12 -1.01 1.55", "C -0.16 -0.16 2.17", "C 1.38 1.81 2.37", "H -2.66 -1.26 0.12", "H -2.63 0.39 0.82", "H -1.39 -3.06 0.97", "H -1.70 -2.74 2.67", "H -0.03 -2.81 2.09", "H 0.57 -0.65 2.81", "H 2.15 1.07 2.58", "H 1.14 2.33 3.30", "H 1.79 2.55 1.68", "H -1.74 1.95 0.96", "H -0.24 2.82 0.48", "H -1.95 -2.04 -1.42", "H -1.65 1.25 -1.21", "H -5.88 0.07 -1.51", "O 0.55 3.53 -3.89", "O -2.15 -2.89 -1.83", "O 0.28 0.94 -4.99", "O -2.73 -1.81 -4.17", "O -6.32 3.75 -2.20", "O -6.17 -0.86 -1.39", "Si -0.25 2.48 -4.86", "O -2.38 1.64 -1.75", "H -6.42 4.68 -2.45", "O 0.52 -1.74 -5.36", "H -4.15 1.30 -1.66", "O -1.23 4.07 -2.14", "O -5.08 1.46 -1.94", "O -1.75 2.48 -4.23", "Si -0.12 -0.34 -5.93", "Si -2.26 2.92 -2.72", "Si -3.14 -2.96 -3.10", "O -1.74 -0.37 -6.04", "O 0.88 5.84 -2.69", "Si -0.24 4.79 -3.20", "O 1.34 7.97 -4.30"]}, "run_times": ["the ground state of a slab in VASP, in PBEsol and then r²SCAN and then HSE06, with its answer to a field (136 atoms): 1,083 s on 16 vCPUs (Intel Xeon).", "a core hole of a slab in VASP, in PBEsol and then r²SCAN and then HSE06, 7 runs (136 atoms): 675 to 947 s each on 16 vCPUs (AMD EPYC, Intel Xeon)."]}